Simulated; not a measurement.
{"title": "Dissociative adsorption, on bare AlN(10-10): HfCl₄ dissociates at its bond to Cl", "sort": "dissociative adsorption", "process": "Steps of this sort occur in chemical vapour and atomic layer deposition. These molecules and this surface are one of many combinations that were calculated for comparison, and need not be a working process.", "equation": "HfCl₄ → HfCl₃* + Cl*", "notation": "A star marks what is bound to the surface.", "surface": "bare AlN(10-10)", "molecules": ["HfCl₄, hafnium tetrachloride"], "series": [{"series": "on several surfaces: HfCl₄ dissociates at its bond to Cl", "what_changes": "the surface", "here": "bare AlN(10-10)"}, {"series": "on bare AlN(10-10): MCl₄ dissociates at its bond to Cl", "what_changes": "the central atom M", "here": "Hf"}, {"series": "on bare AlN(10-10): HfL₄ dissociates at its bond to L", "what_changes": "the ligand L", "here": "Cl"}], "method": {"slab": "The slab was cut from the bulk crystal, with 4 bilayers and a bare, relaxed back. The lowest 2 are held. The cell has r²SCAN+rVV10's own lattice constants. For this record DFT relaxed all but the 48 held atoms of the slab's 96 (Al₄₈N₄₈), in a periodic cell of 10.56 by 9.95 Å at 118° (0.93 nm²) that is 25 Å high.", "dft": "Plane-wave PAW DFT in our DFT code, with a cutoff of 510 eV (around which the plane waves fade out), the Γ point alone, Gaussian smearing of 0.01 eV and a dipole correction. Each gas is one molecule in a box, at the same cutoff. Structures were converged on r²SCAN+rVV10's own forces, to 0.03 eV/Å unless a doubt says otherwise, by our optimiser, in which a learned potential only chooses the next point. Each energy is then a single point with a search for lower electronic states, magnetic ones included. The values in HSE06-D3(BJ), rev-vdW-DF2, RPBE and ωB97M-V are such single points on r²SCAN+rVV10's structures, and not those methods' own minima or saddles. RPBE has no dispersion term, so can put a state that dispersion binds, as it does a large adsorbed molecule, far too high.", "search": "Paths were searched with the potential PET-MAD (PET-MAD-S 1.6, learned from r²SCAN without spin), with D3(BJ) added. From 6 choices of reacting atoms it relaxed 193 poses with the bonds half made, tried to climb from 28 of them to saddles, and drove the bonds from 52 other starts, and found 56 paths, repeats included. The choices were of these sorts: with the molecule's Hf brought to an N atom bonded to three Al, and its Cl to an Al atom bonded to three N, across the bond between those; with the molecule's Hf brought to an N atom bonded to three Al, and its Cl to an Al atom bonded to three N; with the molecule's Hf brought to an N atom bonded to four Al, and its Cl to an Al atom bonded to three N, across the bond between those. A second learned potential made 80 further searches for saddles and relaxed 200 poses of the adsorbed gas. 3 of the lowest paths were then tried in DFT. The record gives one that runs downhill from the gas if there is one, and otherwise the lowest, preferring those without side reactions. A lower path, or another reaction altogether, may exist. Any barrier between the gas and the path's start wasn't searched for in DFT.", "zero_point_terms": "They are harmonic, from the vibrations of 11 atoms at and around the reacting bonds, with all the others held. Each is for r²SCAN+rVV10's own states, and needn't suit a method whose value is between others.", "warnings": "The optimiser's points go through the program's interface for dynamics, which can warn of a trajectory's energy whenever the search jumps to an unrelated structure. A real change of electronic state at a given structure shows against its single point, and is then listed as a doubt."}, "known_errors": ["This sort of step missed our check against measurements. Against 2 measured activation energies of water's and methanol's sticking on Si(001), with zero-point terms added, r²SCAN+rVV10 was off by 0.45 eV on average (123% of their mean size), and too low in each. On the same structures the error was 0.27 eV (74%) in HSE06-D3(BJ), 0.33 eV (92%) in rev-vdW-DF2, 0.15 eV (40%) in RPBE. An apparent activation energy of sticking is only a rough measure of the saddle's energy from the gas. No precursor was checked.", "In 97 random steps of this kind, searched with one potential, a second search with twice the tries found a path more than 0.1 eV lower, or one with no barrier, in 16, where barriers averaged 0.9 eV. Three slower ones hadn't ended, and neither search can find a mechanism that wasn't among its routes.", "On our structures, mostly of non-metals, VASP's single points repeated 133 of r²SCAN+rVV10's barriers to 0.008 eV on average (1% of their mean size), and 159 reaction energies to 0.012 eV (1%). A finer k-mesh moved such values by under 0.01 eV on average (under 1%), and by 0.17 eV at most.", "Energies are electronic ones, extrapolated to no smearing, with no zero-point, thermal or entropy terms and no spin–orbit coupling. They hold for this slab and coverage, and the slab's size wasn't varied for this case."], "reacting_bonds": {"site_and_mechanism": "with the molecule's Hf brought to an N atom bonded to three Al, and its Cl to an Al atom bonded to three N, across the bond between those", "bonds_to_form": ["Hf97–N93", "Cl99–Al87"], "bonds_to_break": ["Hf97–Cl99"], "bonds_free_to_break_or_stay": ["N93–Al87"]}, "outcome": "No stable product was found. The atoms were dragged into the product's bonding, and fell out of it when they were let go.", "values": [{"quantity": "barrier", "definition": "No saddle was found, in r²SCAN+rVV10. The other methods didn't test that.", "eV": null}, {"quantity": "adsorption energy", "definition": "The energy of the path's start less that of the reactants apart. It's negative where the gas binds, before it reacts. Only places near the reacting sites were searched.", "eV": {"r²SCAN+rVV10": -5.15, "HSE06-D3(BJ)": -5.66, "rev-vdW-DF2": -4.69, "RPBE": -3.13, "ωB97M-V": -5.31}, "agreement": "The slab's 4 methods with dispersion agree on the sign, and span 0.97 eV, or 19% of r²SCAN+rVV10's value. RPBE, without dispersion, has the same sign as r²SCAN+rVV10.", "zero_point_term_to_add_eV": {"r²SCAN+rVV10": 0.03}}], "states": {"about": "All of these are r²SCAN+rVV10's, unless a key names another method. An atom's number is its place in the cell, and a bonded neighbour is any atom within about 1.3 times the sum of the covalent radii, which at a saddle can be a mere contact. Energies count from the surface before the step, with any arriving gas far away. A slab's gap and edges are those of the whole thin slab at its k-points, surface states and underside included, so they aren't the material's own. Where a molecule has no bound empty level, its LUMO is a state of its box. The dipole is the whole cell's, and is positive where its positive end is on top.", "in_order": [{"state": "the surface before the step", "is": "a minimum", "lengths_Å": {"N93–Al87": 1.76}, "bonded_neighbours_Å": {"Al87": "N93 1.76, N83 1.83, N81 1.83", "N93": "Al87 1.76, Al76 1.83, Al78 1.83"}, "bader_charges_e": {"Al87": 2.43, "N93": -2.42}, "gap_eV": {"r²SCAN+rVV10": 3.15, "HSE06-D3(BJ)": 3.91}, "band_edges_from_the_vacuum_eV": {"r²SCAN+rVV10": {"highest_filled": -5.82, "lowest_empty": -2.67}, "HSE06-D3(BJ)": {"highest_filled": -6.32, "lowest_empty": -2.42}}, "dipole_e_Å": 0.0}, {"state": "the arriving gas", "is": "a molecule of HfCl₄", "lengths_Å": {"Hf97–Cl99": 2.3}, "bonded_neighbours_Å": {"Hf97": "Cl101 2.30, Cl98 2.30, Cl100 2.30, Cl99 2.30", "Cl99": "Hf97 2.30"}, "bader_charges_e": {"Hf97": 2.39, "Cl99": -0.6}, "homo_lumo_gap_eV": {"r²SCAN+rVV10": 5.88, "HSE06-D3(BJ)": 6.82}}, {"state": "the path's start", "is": "a minimum", "energy_eV": -5.15, "lengths_Å": {"Hf97–N93": 2.08, "Cl99–Al87": 2.29, "Hf97–Cl99": 2.65, "N93–Al87": 1.91}, "bonded_neighbours_Å": {"Al87": "N81 1.84, N83 1.85, N93 1.91, Cl99 2.29", "N93": "Al78 1.88, Al87 1.91, Al76 1.94, Hf97 2.08", "Hf97": "N95 2.08, N93 2.08, Cl100 2.60, Cl98 2.60, Cl101 2.65, Cl99 2.65", "Cl99": "Al87 2.29, Hf97 2.65"}, "bader_charges_e": {"Al87": 2.49, "N93": -2.22, "Hf97": 2.41, "Cl99": -0.78, "sum over the atoms from the gas": -0.71}, "gap_eV": {"r²SCAN+rVV10": 2.45, "HSE06-D3(BJ)": 3.32}, "dipole_e_Å": -0.13, "other_bonds_since_the_reactants": "Al88–Cl98, Al89–Cl101, Al90–Cl100 and N95–Hf97 formed"}, {"state": "the path's end", "is": "no minimum, but the point to which the atoms were dragged", "energy_eV": -4.95, "lengths_Å": {"Hf97–N93": 2.07, "Cl99–Al87": 2.22, "Hf97–Cl99": 3.16, "N93–Al87": 1.93}, "other_bonds_since_the_reactants": "Al88–Cl98, Al89–Cl101, Al90–Cl100 and N95–Hf97 formed"}]}, "structures": {"about": "Positions in Å of the reacting groups and the atoms that hold them, with the vacuum along +z. The slab is periodic in its plane, so two bonded atoms may be printed a cell apart. The minima and saddles are r²SCAN+rVV10's.", "the path's start": "Al76 2.76 1.47 14.10; Al78 5.45 2.98 13.75; N81 4.19 -1.25 14.03; N83 6.93 0.20 14.03; Al87 5.28 -0.01 14.83; Al88 2.88 4.49 14.87; Al89 8.02 1.45 14.83; Al90 5.62 5.95 14.87; N93 4.54 1.75 14.83; N95 6.98 3.05 14.83; Hf97 5.66 2.58 16.37; Cl98 3.33 3.56 16.99; Cl99 5.21 0.08 17.12; Cl100 6.14 5.06 16.99; Cl101 7.99 1.56 17.12"}, "run_times": ["search for the step's paths with the learned potential PET-MAD and D3(BJ) (101 atoms): 5,146 s on 16 vCPUs (AMD EPYC).", "first guesses at the step's saddles with the learned potential PET-MAD and D3(BJ) (101 atoms): 487 s on 16 vCPUs (AMD EPYC).", "searches for saddles and their ends with a learned potential, and not DFT, 2 runs (101 atoms): 11 to 74 s each on one shared H100.", "relaxations with a learned potential, and not DFT, 2 runs (101 atoms): 22 to 29 s each on one shared H100.", "checks of the proposed structures with the learned potential PET-MAD and D3(BJ), 2 runs (101 atoms): 19 to 28 s each on 8 vCPUs (AMD EPYC).", "r²SCAN+rVV10 relaxation in our DFT code, with the learned potential PET-MAD choosing the steps, 5 runs (96 to 101 atoms): 23 to 90 s each on 16 vCPUs (AMD EPYC).", "r²SCAN+rVV10 single point in our DFT code, with a search for lower electronic states, 7 runs (96 to 101 atoms): 24 to 89 s each on 16 vCPUs (AMD EPYC).", "r²SCAN+rVV10 relaxation of a molecule in our DFT code, with the learned potential PET-MAD choosing the steps (5 atoms): 16 s on 8 vCPUs (AMD EPYC).", "r²SCAN+rVV10 single point of a molecule in our DFT code, with a search for lower electronic states (5 atoms): 28 s on 8 vCPUs (AMD EPYC).", "r²SCAN+rVV10 search for saddles and their ends in our DFT code, with the learned potential PET-MAD choosing the steps (101 atoms): 421 s on 16 vCPUs (AMD EPYC).", "search for the lowest product with the learned potential PET-MAD and D3(BJ) (101 atoms): 322 s on 16 vCPUs (AMD EPYC).", "rev-vdW-DF2 single point of a molecule in our DFT code, with a search for lower electronic states (5 atoms): 20 s on 8 vCPUs (AMD EPYC).", "RPBE single point of a molecule in our DFT code, with a search for lower electronic states (5 atoms): 10 s on 8 vCPUs (AMD EPYC).", "HSE06-D3(BJ) single point of a molecule in our DFT code, with a search for lower electronic states (5 atoms): 24 s on 8 vCPUs (AMD EPYC).", "ωB97M-V single point of a molecule in our DFT code, with a search for lower electronic states (5 atoms): 48 s on 8 vCPUs (AMD EPYC).", "rev-vdW-DF2 single point in our DFT code, with a search for lower electronic states, 2 runs (96 to 101 atoms): 18 to 45 s each on 16 vCPUs (AMD EPYC).", "RPBE single point in our DFT code, with a search for lower electronic states, 2 runs (96 to 101 atoms): 11 to 23 s each on 16 vCPUs (AMD EPYC).", "HSE06-D3(BJ) single point in our DFT code, with a search for lower electronic states, 2 runs (96 to 101 atoms): 11 to 13 s each on one H200.", "ωB97M-V single point in our DFT code, with a search for lower electronic states, 2 runs (96 to 101 atoms): 18 to 20 s each on one H200.", "r²SCAN+rVV10 force constants by finite differences in our DFT code (5 atoms): 83 s on 8 vCPUs (AMD EPYC).", "r²SCAN+rVV10 force constants by finite differences in our DFT code, 2 runs (96 to 101 atoms): 105 to 350 s each on 16 vCPUs (AMD EPYC)."]}